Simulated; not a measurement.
{"subject": "A step of wet etching: the Si–Si bond of SiF₃–SiH₂SiH₃, attacked in water by F⁻, with 3 further water molecules", "context": "The cluster is a free molecule that stands for one site of silicon, with no lattice to hold it. The etchant is met in ammonium fluoride and buffered HF. Clusters and etchants are crossed systematically, so this needn't be a workable etch, and one step's rate isn't a film's etch rate.", "cluster_smiles": "F[Si:1](F)(F)[SiH2:2][SiH3]", "etchant_smiles": "[F-:3]", "numbered_atoms": "1 is the centre, 2 leaves it, and 3 or an atom like it attacks. Protons on N, O, S and halogens are free to move, so the names are of the starting forms.", "total_charge": -1, "method": {"search": "A learned potential (OrbMol-v2), with a correction for the solvent that we fitted to DFT, searched at random for the complexes, intermediates and saddles, with protons passing directly or by way of the other molecules. It kept only paths on which the named etchant breaks the named bond, though a water may bind the centre too, and which leave the cluster's other bonds whole. So an attack by another of the molecules, on another bond or on a capping group may be faster. Most of that search ran on a quicker network that we taught to copy the potential, which then refined the lowest. All structures are closed shells, so no path by way of radicals, or of the solid's own electrons and holes, was searched.", "structures_and_vibrations": "B3LYP-D4 in PySCF, in a C-PCM continuum of water with SMD's radii (but at least 2 Å for metals), then converged the lowest candidates, followed each saddle downhill to both its ends by relaxations in short steps, and gave the vibrations, by differences of its forces. Its basis is def2-SVP on H to F, and def2-TZVP on heavier atoms without the main groups' f functions, with diffuse functions on N, chalcogens and halogens. Every structure, vibration and energy here is from DFT or beyond. ", "energies": "Final energies are single points by PySCF, in the def2-TZVPD basis with density fitting, in SMD's continuum of water at 25 °C, with SMD18's radii for Br and I and at least 2 Å for each metal. Elements past Kr have def2's scalar-relativistic core potentials, and there is no other relativity, no spin–orbit coupling and no counterpoise correction. The second continuum is C-PCM, with 1.2 times the van der Waals radii (1.32 Å for H, and at least 2.4 Å for metals) and no surface tensions. The values in a vacuum are on the same structures. There most ions with two or more negative charges don't bind their last electrons, which only the basis holds in. CCSD(T) is a composite estimate of its basis limit in a vacuum, with ωB97M-V's solvation energy added: Hartree–Fock in quadruple zeta, MP2's correlation extrapolated from triple and quadruple zeta (both by PySCF), and Psi4's DLPNO-CCSD(T) less its local MP2 in triple zeta, with its normal cut-offs, but for a tight one on pairs and looser ones on triples. The bases are jun-cc-pV(n+d)Z for H, B to F and Al to Cl, cc-pwCVnZ for the d block, and aug-cc-pwCVnZ less its highest diffuse shell for the heavier p block, with core potentials from Cu on. The d block's outer cores and the heavier p block's d shells are correlated, and other cores are frozen. On 14 small reactions of ours, the local approximation was 0.014 eV (0.6% of their mean size) from canonical CCSD(T) on average, and at most 0.04 eV (3%), and bound every complex a little too weakly. ωB97M-V was repeated in def2-QZVPPD, as a check of the basis. Psi4 repeated ωB97M-V as a second code, with PCMSolver's IEF-PCM on the same spheres, in the median of five tilings. It began from PySCF's orbitals in a small basis, and took from PySCF SMD's surface tensions and any core potentials' integrals.", "charges_and_bond_orders": "Charges, Wiberg's bond orders (both in intrinsic atomic orbitals) and frontier levels are ωB97M-V's in SMD. Atoms are numbered by their lines in that point's own structure, and angles are in degrees.", "free_energies": "A free energy adds to each method's energy the zero-point and thermal terms of a rigid rotor and harmonic oscillator, with Grimme's free-rotor entropy for soft modes, at 1 mol/L. Each state is the lowest arrangement that was found for it, with no symmetry number or entropy of conformers, so values are for one bond. Changes of conformer and of hydrogen bonds, the moves of protons away from an intermediate's centre or within the reactants' and products' complexes, and a metal's uptake of water are all taken to be fast.", "barriers_and_rates": "The barrier is the largest rise in free energy along the path, from the separate reactants, their complex, or any intermediate that is reached before that rise's top. B3LYP-D4, with estimated thermal terms, judges which minima off the path are so reached. But where such a minimum seemed deep enough to raise the barrier, and its way in lay within about 30 kJ/mol of that top, ωB97M-V at 25 °C settles it for all methods. Every method's barrier is along the path that is lowest by ωB97M-V, which needn't be its own lowest. Rates are Eyring's, with no tunnelling or recrossing. The continuum is that of pure water at 25 °C at every temperature, which is a rough stand-in for a hot or concentrated bath, and its own entropy is counted in the energy. Bringing molecules together costs a gas's entropy here, so a barrier from the separate reactants probably grows too fast with temperature, by roughly 15 kJ/mol in 100 K, and these rates give no reliable activation energy."}, "known_errors": "These calculations missed their check against measurements, in every method. On 31 measured rates of molecules in water, ωB97M-V's barriers are 13 kJ/mol (17%) off on average, which is over a hundredfold in rate. It orders 49 of 53 clearly different pairs of molecules' rates rightly, but its differences are about as far off as the measured ones are large. Against 19 etch rates of Si, Ge and their compounds, each taken as one site's barrier, it's 27 kJ/mol (30%) off, and orders only 16 of 21 clear pairs rightly, so it doesn't predict selectivities. Its 22 activation energies are 30 kJ/mol (51%) too low on average. No molecule tested an oxidation, fluoride's attack on Si, or any bond of Si or Ge but Si–O, and nothing tested HfO₂, ZrO₂, a low-k film or any III–V compound but AlN. For Si–Si and Si–H bonds, ωB97M-V's barriers are 4 kJ/mol (5%) off on average against five etch rates of silicon, in baths with no oxidant. In our own tests, three new searches in place of the one, with an earlier and less thorough way of following them up, moved 102 barriers by 4 kJ/mol (6%) on average, 13 of them by over 10, and by at most 26. Converging and vibrating the structures again in a triple-zeta basis on every atom moved 21 smaller cases' barriers by 1.2 kJ/mol (1.4%) on average, and by at most 4. The forces leave out the grid's response. Adding it, on a finer grid, moved 34 structures' free energies by 0.3 kJ/mol on average (0.4% of a typical barrier), and by at most 3.", "separate_reactants": {"about": "The zero of every level is the cluster alone at 1 mol/L, and the etchant together with its waters at 1 mol/L, each in the continuum.", "cluster": {"centre": "Si2", "centre's_charge": 1.7, "centre's_neighbours": [{"atoms": "Si2–Si5", "group": "SiH₂(Si), which leaves", "length_ang": 2.327, "bond_order": 0.93, "charge": 0.14}, {"atoms": "Si2–F1", "group": "F", "length_ang": 1.604, "bond_order": 0.64, "charge": -0.58, "hydrogen_bonds_accepted": 0, "angle_from_the_leaving_atom": 113}, {"atoms": "Si2–F3", "group": "F", "length_ang": 1.604, "bond_order": 0.64, "charge": -0.58, "hydrogen_bonds_accepted": 0, "angle_from_the_leaving_atom": 113}, {"atoms": "Si2–F4", "group": "F", "length_ang": 1.604, "bond_order": 0.65, "charge": -0.57, "hydrogen_bonds_accepted": 0, "angle_from_the_leaving_atom": 115}], "highest_filled_eV": -10.475, "lowest_empty_eV": 0.855}, "etchant_with_its_waters": {"molecules": "F⁻ + 3 H₂O", "highest_filled_eV": -11.043, "imaginary_modes_counted_as_real_per_cm": ["44i"]}}, "mechanism": "associative: the centre takes a new group, and the bond breaks afterwards", "lowest_path_found": [{"point": "held point 1", "what": "No lower saddle was found for this part, in which Si2–F7 forms. In its place this is the structure relaxed with Si2–F7 held apart, from which DFT falls to the bonded side when it's let go.", "force_left_on_that_bond_eV_per_ang": 0.15, "free_energy_at_25_C_kJ_per_mol": {"ωB97M-V": 23.3, "PBE0-D3(BJ)": 29.4, "r²SCAN-D4": 22.9, "LC-ωPBE-D3(BJ)": 28.9, "CCSD(T)": 27.8, "ωB97M-V in C-PCM": 29.5}, "energy_without_thermal_terms_by_ωB97M-V_kJ_per_mol": -36.4, "centre": "Si2", "centre's_charge": 1.68, "centre's_neighbours": [{"atoms": "Si2–Si5", "group": "SiH₂(Si), which leaves", "length_ang": 2.331, "bond_order": 0.93, "charge": 0.16}, {"atoms": "Si2–F1", "group": "F", "length_ang": 1.608, "bond_order": 0.64, "charge": -0.57, "hydrogen_bonds_accepted": 0, "angle_from_the_leaving_atom": 115}, {"atoms": "Si2–F3", "group": "F", "length_ang": 1.608, "bond_order": 0.64, "charge": -0.58, "hydrogen_bonds_accepted": 0, "angle_from_the_leaving_atom": 113}, {"atoms": "Si2–F4", "group": "F", "length_ang": 1.607, "bond_order": 0.64, "charge": -0.57, "hydrogen_bonds_accepted": 0, "angle_from_the_leaving_atom": 116}, {"atoms": "Si2–F7", "group": "F", "length_ang": 3.275, "bond_order": 0, "charge": -0.66, "hydrogen_bonds_accepted": 3, "angle_from_the_leaving_atom": 59}]}, {"point": "intermediate 1", "what": "an adduct", "molecules": "Si₃H₅F₄⁻ + 3 H₂O", "free_energy_at_25_C_kJ_per_mol": {"ωB97M-V": -28.1, "PBE0-D3(BJ)": -22.4, "r²SCAN-D4": -28.1, "LC-ωPBE-D3(BJ)": -21.6, "CCSD(T)": -23.1, "ωB97M-V in C-PCM": -27.8}, "energy_without_thermal_terms_by_ωB97M-V_kJ_per_mol": -97.9, "centre": "Si2", "centre's_charge": 1.7, "centre's_neighbours": [{"atoms": "Si2–Si5", "group": "SiH₂(Si), which leaves", "length_ang": 2.344, "bond_order": 0.88, "charge": 0.09}, {"atoms": "Si2–F1", "group": "F", "length_ang": 1.642, "bond_order": 0.59, "charge": -0.6, "hydrogen_bonds_accepted": 0, "angle_from_the_leaving_atom": 121}, {"atoms": "Si2–F3", "group": "F", "length_ang": 1.703, "bond_order": 0.51, "charge": -0.65, "hydrogen_bonds_accepted": 0, "angle_from_the_leaving_atom": 91}, {"atoms": "Si2–F4", "group": "F", "length_ang": 1.64, "bond_order": 0.6, "charge": -0.6, "hydrogen_bonds_accepted": 0, "angle_from_the_leaving_atom": 126}, {"atoms": "Si2–F7", "group": "F", "length_ang": 1.757, "bond_order": 0.44, "charge": -0.61, "hydrogen_bonds_accepted": 2, "angle_from_the_leaving_atom": 91}], "imaginary_modes_counted_as_real_per_cm": ["15i"]}, {"point": "saddle 1", "what": "Between the two ends of its descents, Si2–O10 forms.", "unstable_mode_per_cm": "77i", "that_mode_mostly_changes": ["Si2–O10"], "free_energy_at_25_C_kJ_per_mol": {"ωB97M-V": -7.3, "PBE0-D3(BJ)": 4.8, "r²SCAN-D4": -6.5, "LC-ωPBE-D3(BJ)": 4.8, "CCSD(T)": 3.3, "ωB97M-V in C-PCM": -14.0}, "energy_without_thermal_terms_by_ωB97M-V_kJ_per_mol": -80.0, "centre": "Si2", "centre's_charge": 1.69, "centre's_neighbours": [{"atoms": "Si2–Si5", "group": "SiH₂(Si), which leaves", "length_ang": 2.355, "bond_order": 0.86, "charge": 0.1}, {"atoms": "Si2–F1", "group": "F", "length_ang": 1.706, "bond_order": 0.5, "charge": -0.65, "hydrogen_bonds_accepted": 0, "angle_from_the_leaving_atom": 91}, {"atoms": "Si2–F3", "group": "F", "length_ang": 1.658, "bond_order": 0.55, "charge": -0.62, "hydrogen_bonds_accepted": 0, "angle_from_the_leaving_atom": 105}, {"atoms": "Si2–F4", "group": "F", "length_ang": 1.737, "bond_order": 0.47, "charge": -0.62, "hydrogen_bonds_accepted": 1, "angle_from_the_leaving_atom": 89}, {"atoms": "Si2–F7", "group": "F", "length_ang": 1.664, "bond_order": 0.57, "charge": -0.61, "hydrogen_bonds_accepted": 0, "angle_from_the_leaving_atom": 155}, {"atoms": "Si2–O10", "group": "OH₂", "length_ang": 2.576, "bond_order": 0.13, "charge": -0.77, "hydrogen_bonds_accepted": 0, "angle_from_the_leaving_atom": 77}]}, {"point": "intermediate 2", "what": "an adduct", "molecules": "Si₃H₇OF₄⁻ + 2 H₂O", "free_energy_at_25_C_kJ_per_mol": {"ωB97M-V": -13.5, "PBE0-D3(BJ)": -3.1, "r²SCAN-D4": -14.3, "LC-ωPBE-D3(BJ)": -4.5, "CCSD(T)": 0.7, "ωB97M-V in C-PCM": -16.1}, "energy_without_thermal_terms_by_ωB97M-V_kJ_per_mol": -92.9, "centre": "Si2", "centre's_charge": 1.7, "centre's_neighbours": [{"atoms": "Si2–Si5", "group": "SiH₂(Si), which leaves", "length_ang": 2.391, "bond_order": 0.81, "charge": 0.04}, {"atoms": "Si2–F1", "group": "F", "length_ang": 1.695, "bond_order": 0.52, "charge": -0.64, "hydrogen_bonds_accepted": 0, "angle_from_the_leaving_atom": 174}, {"atoms": "Si2–F3", "group": "F", "length_ang": 1.693, "bond_order": 0.51, "charge": -0.64, "hydrogen_bonds_accepted": 0, "angle_from_the_leaving_atom": 94}, {"atoms": "Si2–F4", "group": "F", "length_ang": 1.71, "bond_order": 0.49, "charge": -0.65, "hydrogen_bonds_accepted": 0, "angle_from_the_leaving_atom": 91}, {"atoms": "Si2–F7", "group": "F", "length_ang": 1.742, "bond_order": 0.46, "charge": -0.62, "hydrogen_bonds_accepted": 1, "angle_from_the_leaving_atom": 92}, {"atoms": "Si2–O10", "group": "OH₂", "length_ang": 2.009, "bond_order": 0.34, "charge": -0.71, "hydrogen_bonds_accepted": 0, "angle_from_the_leaving_atom": 90}], "imaginary_modes_counted_as_real_per_cm": ["7i"]}, {"point": "saddle 2", "what": "Between the two ends of its descents, Si2–Si5 breaks.", "unstable_mode_per_cm": "60i", "that_mode_mostly_changes": ["Si2–Si5"], "free_energy_at_25_C_kJ_per_mol": {"ωB97M-V": 40.5, "PBE0-D3(BJ)": 48.8, "r²SCAN-D4": 34.2, "LC-ωPBE-D3(BJ)": 66.5, "CCSD(T)": 52.8, "ωB97M-V in C-PCM": 35.9}, "energy_without_thermal_terms_by_ωB97M-V_kJ_per_mol": -33.7, "centre": "Si2", "centre's_charge": 2.03, "centre's_neighbours": [{"atoms": "Si2–Si5", "group": "SiH₂(Si), which leaves", "length_ang": 3.46, "bond_order": 0.12, "charge": -0.35}, {"atoms": "Si2–F1", "group": "F", "length_ang": 1.652, "bond_order": 0.58, "charge": -0.61, "hydrogen_bonds_accepted": 0, "angle_from_the_leaving_atom": 80}, {"atoms": "Si2–F3", "group": "F", "length_ang": 1.625, "bond_order": 0.59, "charge": -0.61, "hydrogen_bonds_accepted": 0, "angle_from_the_leaving_atom": 174}, {"atoms": "Si2–F4", "group": "F", "length_ang": 1.647, "bond_order": 0.57, "charge": -0.61, "hydrogen_bonds_accepted": 0, "angle_from_the_leaving_atom": 85}, {"atoms": "Si2–F7", "group": "F", "length_ang": 1.649, "bond_order": 0.57, "charge": -0.61, "hydrogen_bonds_accepted": 0, "angle_from_the_leaving_atom": 73}, {"atoms": "Si2–O8", "group": "OH₂", "length_ang": 1.798, "bond_order": 0.49, "charge": -0.72, "hydrogen_bonds_accepted": 0, "angle_from_the_leaving_atom": 83}]}, {"point": "intermediate 3", "what": "an intermediate with the bond broken and a new group on the centre", "molecules": "SiH₂OF₄ + Si₂H₅⁻ + 2 H₂O", "free_energy_at_25_C_kJ_per_mol": {"ωB97M-V": 19.7, "PBE0-D3(BJ)": 21.4, "r²SCAN-D4": 7.9, "LC-ωPBE-D3(BJ)": 41.9, "CCSD(T)": 27.3, "ωB97M-V in C-PCM": 13.9}, "energy_without_thermal_terms_by_ωB97M-V_kJ_per_mol": -44.3, "centre": "Si2", "centre's_charge": 2.08, "centre's_neighbours": [{"atoms": "Si2–Si5", "group": "SiH₂(Si), which leaves", "length_ang": 6.062, "bond_order": 0, "charge": -0.33}, {"atoms": "Si2–F1", "group": "F", "length_ang": 1.674, "bond_order": 0.54, "charge": -0.64, "hydrogen_bonds_accepted": 0, "angle_from_the_leaving_atom": 91}, {"atoms": "Si2–F3", "group": "F", "length_ang": 1.629, "bond_order": 0.61, "charge": -0.6, "hydrogen_bonds_accepted": 0, "angle_from_the_leaving_atom": 121}, {"atoms": "Si2–F4", "group": "F", "length_ang": 1.673, "bond_order": 0.54, "charge": -0.64, "hydrogen_bonds_accepted": 0, "angle_from_the_leaving_atom": 86}, {"atoms": "Si2–F7", "group": "F", "length_ang": 1.629, "bond_order": 0.61, "charge": -0.6, "hydrogen_bonds_accepted": 0, "angle_from_the_leaving_atom": 121}, {"atoms": "Si2–O10", "group": "OH₂", "length_ang": 1.701, "bond_order": 0.59, "charge": -0.76, "hydrogen_bonds_accepted": 0, "angle_from_the_leaving_atom": 2}]}, {"point": "saddle 3", "what": "Between the two ends of its descents, H17 moves from O8 to Si5 and H19 moves from O9 to O8.", "unstable_mode_per_cm": "399i", "that_mode_mostly_changes": ["O8–H19", "O9–H19"], "free_energy_at_25_C_kJ_per_mol": {"ωB97M-V": 19.9, "PBE0-D3(BJ)": 21.5, "r²SCAN-D4": 7.1, "LC-ωPBE-D3(BJ)": 40.4, "CCSD(T)": 29.6, "ωB97M-V in C-PCM": 16.1}, "energy_without_thermal_terms_by_ωB97M-V_kJ_per_mol": -44.1, "centre": "Si2", "centre's_charge": 2.08, "centre's_neighbours": [{"atoms": "Si2–Si5", "group": "SiH₂(Si), which leaves", "length_ang": 5.427, "bond_order": 0, "charge": -0.33}, {"atoms": "Si2–F1", "group": "F", "length_ang": 1.631, "bond_order": 0.6, "charge": -0.6, "hydrogen_bonds_accepted": 0, "angle_from_the_leaving_atom": 149}, {"atoms": "Si2–F3", "group": "F", "length_ang": 1.63, "bond_order": 0.6, "charge": -0.6, "hydrogen_bonds_accepted": 0, "angle_from_the_leaving_atom": 94}, {"atoms": "Si2–F4", "group": "F", "length_ang": 1.676, "bond_order": 0.53, "charge": -0.64, "hydrogen_bonds_accepted": 0, "angle_from_the_leaving_atom": 88}, {"atoms": "Si2–F7", "group": "F", "length_ang": 1.678, "bond_order": 0.53, "charge": -0.64, "hydrogen_bonds_accepted": 0, "angle_from_the_leaving_atom": 90}, {"atoms": "Si2–O9", "group": "OH₂", "length_ang": 1.693, "bond_order": 0.61, "charge": -0.78, "hydrogen_bonds_accepted": 0, "angle_from_the_leaving_atom": 28}], "other_changing_bonds": [{"atoms": "Si5–H17", "length_ang": 2.21, "bond_order": 0.21}, {"atoms": "O8–H17", "length_ang": 1.031, "bond_order": 0.66}, {"atoms": "O8–H19", "length_ang": 1.266, "bond_order": 0.37}, {"atoms": "O9–H19", "length_ang": 1.154, "bond_order": 0.46}]}, {"point": "the products' complex", "molecules": "SiHOF₄⁻ + Si₂H₆ + 2 H₂O", "free_energy_at_25_C_kJ_per_mol": {"ωB97M-V": -131.5, "PBE0-D3(BJ)": -106.8, "r²SCAN-D4": -127.0, "LC-ωPBE-D3(BJ)": -114.6, "CCSD(T)": -126.6, "ωB97M-V in C-PCM": -134.8}, "energy_without_thermal_terms_by_ωB97M-V_kJ_per_mol": -201.0, "centre": "Si2", "centre's_charge": 2.04, "centre's_neighbours": [{"atoms": "Si2–Si5", "group": "SiH₃(Si), which leaves", "length_ang": 4.33, "bond_order": 0, "charge": 0.39}, {"atoms": "Si2–F1", "group": "F", "length_ang": 1.642, "bond_order": 0.59, "charge": -0.61, "hydrogen_bonds_accepted": 0}, {"atoms": "Si2–F3", "group": "F", "length_ang": 1.64, "bond_order": 0.58, "charge": -0.61, "hydrogen_bonds_accepted": 0}, {"atoms": "Si2–F4", "group": "F", "length_ang": 1.69, "bond_order": 0.52, "charge": -0.65, "hydrogen_bonds_accepted": 0}, {"atoms": "Si2–F7", "group": "F", "length_ang": 1.725, "bond_order": 0.48, "charge": -0.63, "hydrogen_bonds_accepted": 1}, {"atoms": "Si2–O10", "group": "OH", "length_ang": 1.642, "bond_order": 0.75, "charge": -0.94, "hydrogen_bonds_accepted": 0}]}], "barrier": {"at_25_C_kJ_per_mol": {"ωB97M-V": 68.6, "PBE0-D3(BJ)": 71.2, "r²SCAN-D4": 62.3, "LC-ωPBE-D3(BJ)": 88.1, "CCSD(T)": 75.9, "ωB97M-V in C-PCM": 63.7}, "range_over_the_methods_kJ_per_mol": 25.8, "that_range_as_percent_of_ωB97M-V's_barrier": 38, "by_ωB97M-V_it_runs": "from intermediate 1 to saddle 2", "its_parts_by_ωB97M-V_kJ_per_mol": {"energy_in_a_vacuum": 87.6, "the_continuum": -23.4, "zero_point_energy": -2.2, "thermal_enthalpy": -5.4, "minus_T_times_entropy": 12.0}, "the_same_rise_by_the_structures'_B3LYP-D4_kJ_per_mol": 88.1, "the_same_rise_in_repeats_kJ_per_mol": {"ωB97M-V/def2-QZVPPD": 67.8, "ωB97M-V by Psi4": 68.5}}, "rates": [{"celsius": 25, "barrier_by_ωB97M-V_kJ_per_mol": 68.6, "log10_of_the_rate_per_second_with_1_mol_per_L_of_etchant": {"ωB97M-V": 0.8, "PBE0-D3(BJ)": 0.3, "r²SCAN-D4": 1.9, "LC-ωPBE-D3(BJ)": -2.6, "CCSD(T)": -0.5, "ωB97M-V in C-PCM": 1.6}, "log10_of_the_dilute_rate_constant_from_the_separate_reactants_by_ωB97M-V_L_per_mol_s": 5.7}, {"celsius": 80, "barrier_by_ωB97M-V_kJ_per_mol": 70.5, "log10_of_the_rate_per_second_with_1_mol_per_L_of_etchant": {"ωB97M-V": 2.4, "PBE0-D3(BJ)": 2.1, "r²SCAN-D4": 3.4, "LC-ωPBE-D3(BJ)": -0.4, "CCSD(T)": 1.4, "ωB97M-V in C-PCM": 3.2}}], "no_reactants'_complex": "By ωB97M-V at 25 °C, the lowest that was found lies above both the separate reactants and a saddle or held point that leads on from it, so it's left out, and the path starts from the separate reactants.", "another_path": {"mechanism": "associative: the centre takes a new group, and the bond breaks afterwards", "points": ["held point 1", "intermediate 1", "saddle 1", "intermediate 2", {"point": "saddle 4", "what": "Between the two ends of its descents, Si2–Si5 breaks and H16 moves from O8 to O10.", "unstable_mode_per_cm": "132i", "that_mode_mostly_changes": ["Si2–Si5", "O8–H16"], "free_energy_at_25_C_kJ_per_mol": {"ωB97M-V": 48.1, "PBE0-D3(BJ)": 54.3, "r²SCAN-D4": 38.0, "LC-ωPBE-D3(BJ)": 70.1, "CCSD(T)": 67.4, "ωB97M-V in C-PCM": 48.1}, "energy_without_thermal_terms_by_ωB97M-V_kJ_per_mol": -25.3, "centre": "Si2", "centre's_charge": 2.0, "centre's_neighbours": [{"atoms": "Si2–Si5", "group": "SiH₂(Si), which leaves", "length_ang": 3.254, "bond_order": 0.17, "charge": -0.33}, {"atoms": "Si2–F1", "group": "F", "length_ang": 1.663, "bond_order": 0.54, "charge": -0.63, "hydrogen_bonds_accepted": 0, "angle_from_the_leaving_atom": 91}, {"atoms": "Si2–F3", "group": "F", "length_ang": 1.642, "bond_order": 0.57, "charge": -0.62, "hydrogen_bonds_accepted": 0, "angle_from_the_leaving_atom": 171}, {"atoms": "Si2–F4", "group": "F", "length_ang": 1.662, "bond_order": 0.56, "charge": -0.62, "hydrogen_bonds_accepted": 0, "angle_from_the_leaving_atom": 80}, {"atoms": "Si2–F7", "group": "F", "length_ang": 1.672, "bond_order": 0.54, "charge": -0.62, "hydrogen_bonds_accepted": 0, "angle_from_the_leaving_atom": 74}, {"atoms": "Si2–O8", "group": "OH", "length_ang": 1.743, "bond_order": 0.56, "charge": -0.8, "hydrogen_bonds_accepted": 1, "angle_from_the_leaving_atom": 82}], "other_changing_bonds": [{"atoms": "O8–H16", "length_ang": 1.319, "bond_order": 0.31}, {"atoms": "O10–H16", "length_ang": 1.116, "bond_order": 0.52}]}, {"point": "intermediate 4", "what": "an intermediate with the bond broken and a new group on the centre", "molecules": "SiHOF₄⁻ + Si₂H₅⁻ + H₃O⁺ + H₂O", "free_energy_at_25_C_kJ_per_mol": {"ωB97M-V": 26.7, "PBE0-D3(BJ)": 29.3, "r²SCAN-D4": 15.8, "LC-ωPBE-D3(BJ)": 48.2, "CCSD(T)": 38.3, "ωB97M-V in C-PCM": 26.2}, "energy_without_thermal_terms_by_ωB97M-V_kJ_per_mol": -43.6, "centre": "Si2", "centre's_charge": 2.06, "centre's_neighbours": [{"atoms": "Si2–Si5", "group": "SiH₂(Si), which leaves", "length_ang": 4.517, "bond_order": 0, "charge": -0.33}, {"atoms": "Si2–F1", "group": "F", "length_ang": 1.682, "bond_order": 0.52, "charge": -0.65, "hydrogen_bonds_accepted": 0, "angle_from_the_leaving_atom": 107}, {"atoms": "Si2–F3", "group": "F", "length_ang": 1.635, "bond_order": 0.6, "charge": -0.6, "hydrogen_bonds_accepted": 0, "angle_from_the_leaving_atom": 162}, {"atoms": "Si2–F4", "group": "F", "length_ang": 1.635, "bond_order": 0.6, "charge": -0.6, "hydrogen_bonds_accepted": 0, "angle_from_the_leaving_atom": 70}, {"atoms": "Si2–F7", "group": "F", "length_ang": 1.689, "bond_order": 0.52, "charge": -0.65, "hydrogen_bonds_accepted": 0, "angle_from_the_leaving_atom": 73}, {"atoms": "Si2–O8", "group": "OH", "length_ang": 1.676, "bond_order": 0.66, "charge": -0.84, "hydrogen_bonds_accepted": 1, "angle_from_the_leaving_atom": 55}]}, {"point": "saddle 5", "what": "Between the two ends of its descents, H16 moves from O8 to Si5 and H18 moves from O9 to O8.", "unstable_mode_per_cm": "531i", "that_mode_mostly_changes": ["O8–H18", "O9–H18"], "free_energy_at_25_C_kJ_per_mol": {"ωB97M-V": 21.6, "PBE0-D3(BJ)": 22.8, "r²SCAN-D4": 8.2, "LC-ωPBE-D3(BJ)": 41.4, "CCSD(T)": 33.0, "ωB97M-V in C-PCM": 20.4}, "energy_without_thermal_terms_by_ωB97M-V_kJ_per_mol": -43.4, "note": "By ωB97M-V, with the thermal terms, it lies under a neighbouring minimum, and so is no barrier from that side.", "centre": "Si2", "centre's_charge": 2.06, "centre's_neighbours": [{"atoms": "Si2–Si5", "group": "SiH₂(Si), which leaves", "length_ang": 4.759, "bond_order": 0, "charge": -0.31}, {"atoms": "Si2–F1", "group": "F", "length_ang": 1.691, "bond_order": 0.52, "charge": -0.65, "hydrogen_bonds_accepted": 0, "angle_from_the_leaving_atom": 64}, {"atoms": "Si2–F3", "group": "F", "length_ang": 1.637, "bond_order": 0.59, "charge": -0.61, "hydrogen_bonds_accepted": 0, "angle_from_the_leaving_atom": 137}, {"atoms": "Si2–F4", "group": "F", "length_ang": 1.685, "bond_order": 0.52, "charge": -0.65, "hydrogen_bonds_accepted": 0, "angle_from_the_leaving_atom": 116}, {"atoms": "Si2–F7", "group": "F", "length_ang": 1.636, "bond_order": 0.59, "charge": -0.61, "hydrogen_bonds_accepted": 0, "angle_from_the_leaving_atom": 98}, {"atoms": "Si2–O10", "group": "OH", "length_ang": 1.672, "bond_order": 0.67, "charge": -0.85, "hydrogen_bonds_accepted": 1, "angle_from_the_leaving_atom": 35}], "other_changing_bonds": [{"atoms": "Si5–H16", "length_ang": 2.183, "bond_order": 0.23}, {"atoms": "O8–H16", "length_ang": 1.041, "bond_order": 0.64}, {"atoms": "O8–H18", "length_ang": 1.247, "bond_order": 0.39}, {"atoms": "O9–H18", "length_ang": 1.177, "bond_order": 0.45}]}, "the products' complex"], "barrier_at_25_C_kJ_per_mol": {"ωB97M-V": 76.3, "PBE0-D3(BJ)": 76.7, "r²SCAN-D4": 66.1, "LC-ωPBE-D3(BJ)": 91.7, "CCSD(T)": 90.5, "ωB97M-V in C-PCM": 75.9}}, "net_reaction": {"about": "That bond's reaction with the neutral reagent, between separate molecules in the continuum with no explicit water, each at 1 mol/L but for water, which is pure. Against eight measured equilibria, ωB97M-V's net reactions are 28 kJ/mol (109%) too favourable for the four in which HF replaces a borate's OH, and 6 (47%) off on average for the rest. Against the NBS tables (Wagman et al., J. Phys. Chem. Ref. Data 11, Suppl. 2, 1982), ωB97M-V in SMD hydrates a lone HF 14 kJ/mol (43%) too weakly, and a water 4 kJ/mol (16%) too strongly, which by itself makes the side with HF too high.", "smiles": "F + F[Si](F)(F)[SiH2][SiH3] >> F[Si](F)(F)F + [SiH3][SiH3]", "free_energy_at_25_C_kJ_per_mol": {"ωB97M-V": -128.7, "PBE0-D3(BJ)": -110.7, "r²SCAN-D4": -130.2, "LC-ωPBE-D3(BJ)": -113.2, "CCSD(T)": -131.5, "ωB97M-V in C-PCM": -131.1}, "energy_without_thermal_terms_by_ωB97M-V_kJ_per_mol": -119.2}, "other_saddles_or_held_points": {"about": "These are the structures' own B3LYP-D4 energies, with no thermal terms, above the separate reactants. None is on the paths above.", "list": [{"between": ["the products' complex", "intermediate 2"], "is_a_saddle": true, "energy_kJ_per_mol": 6.6, "changing_bonds_ang": ["Si–Si 3.24", "O–H 1.30", "O–H 1.13", "O–H 1.03", "O–H 1.54"]}]}, "starts_in_the_search": 7566, "series": ["SiF₃ bound to a larger piece of Si or SiGe, in which what changes is the group that leaves", "SiF₃–SiH₂SiH₃ with each etchant"], "structures_ang": {"the separate cluster": ["F 1.133 -1.491 1.855", "Si 0.389 -1.768 0.461", "F -1.086 -2.248 0.869", "F 1.097 -3.078 -0.134", "Si 0.393 0.081 -0.953", "Si -0.690 1.845 0.158", "H -0.310 -0.342 -2.189", "H 1.820 0.372 -1.241", "H 0.030 2.136 1.423", "H -2.086 1.442 0.460", "H -0.690 3.050 -0.709"], "held point 1": ["F -1.483 -0.157 -2.289", "Si -1.638 -1.330 -1.200", "F -3.026 -2.038 -1.600", "F -0.522 -2.411 -1.612", "Si -1.576 -0.616 1.017", "Si -1.220 1.699 1.124", "F 1.021 0.132 0.032", "O 2.184 -2.202 -0.146", "O 2.728 1.119 1.741", "O 1.305 1.252 -2.298", "H -2.926 -0.979 1.534", "H -0.582 -1.448 1.732", "H -0.105 2.018 2.047", "H -2.452 2.342 1.661", "H -0.964 2.268 -0.219", "H 1.731 -1.319 -0.083", "H 1.583 -2.737 -0.685", "H 2.230 1.736 2.297", "H 2.056 0.765 1.099", "H 1.190 0.829 -1.403", "H 0.466 1.078 -2.750"], "intermediate 1": ["F 1.551 2.372 1.088", "Si -0.036 1.954 1.139", "F -0.482 3.521 0.641", "F -0.710 2.202 2.614", "Si -1.117 1.020 -0.720", "Si 0.380 1.144 -2.526", "F 0.458 0.358 1.685", "O 1.848 -1.571 0.274", "O -1.239 -1.788 2.426", "O -0.366 -3.213 0.142", "H -2.339 1.790 -1.076", "H -1.505 -0.402 -0.525", "H 0.779 2.557 -2.766", "H -0.211 0.608 -3.781", "H 1.612 0.363 -2.226", "H 2.132 -1.186 -0.569", "H 1.444 -0.827 0.765", "H -0.712 -0.982 2.274", "H -1.016 -2.349 1.651", "H 0.446 -2.652 0.087", "H -0.918 -2.919 -0.599"], "saddle 1": ["F 0.223 -2.376 0.743", "Si 0.599 -0.723 0.548", "F 2.216 -0.907 0.866", "F 0.715 1.000 0.368", "Si 0.396 -0.930 -1.789", "Si 2.506 -1.393 -2.716", "F 0.047 -0.452 2.093", "O -0.409 2.813 2.042", "O -2.824 1.519 1.947", "O -1.927 -0.392 0.174", "H -0.511 -2.039 -2.205", "H -0.106 0.303 -2.463", "H 3.465 -0.291 -2.423", "H 2.484 -1.572 -4.196", "H 3.080 -2.640 -2.134", "H -0.408 3.668 1.586", "H -3.004 1.164 2.831", "H 0.061 2.199 1.436", "H -2.335 -1.242 0.401", "H -1.992 2.045 2.047", "H -2.278 0.245 0.846"], "intermediate 2": ["F -1.414 -1.011 2.810", "Si -1.286 0.038 1.485", "F -2.902 -0.197 1.037", "F -1.656 1.346 2.523", "Si -0.849 1.553 -0.313", "Si -0.814 0.531 -2.427", "F -0.766 -1.325 0.534", "O 2.561 -0.002 0.358", "O 1.471 -2.283 -0.645", "O 0.614 0.223 2.111", "H -1.909 2.608 -0.401", "H 0.432 2.323 -0.216", "H -0.807 1.501 -3.562", "H -2.008 -0.340 -2.622", "H 0.385 -0.337 -2.606", "H 2.542 0.707 -0.303", "H 2.277 -0.820 -0.124", "H 1.337 -2.252 -1.605", "H 0.611 -2.002 -0.263", "H 1.355 0.160 1.427", "H 0.827 -0.424 2.804"], "saddle 2": ["F -1.977 -2.160 1.694", "Si -1.072 -0.800 1.947", "F -1.721 -0.290 3.347", "F 0.180 -1.725 2.486", "Si 0.042 -1.669 -1.210", "Si -0.049 0.191 -2.662", "F -1.997 0.027 0.862", "O 0.141 0.516 1.782", "O -0.444 2.601 0.374", "O 2.359 -0.417 0.888", "H -1.366 -2.189 -1.443", "H 0.767 -2.610 -2.166", "H -0.571 0.041 -4.060", "H -0.892 1.301 -2.096", "H 1.300 0.821 -2.837", "H -0.104 1.335 1.225", "H 1.088 0.233 1.525", "H 0.317 3.200 0.296", "H -0.629 2.311 -0.538", "H 2.837 0.218 0.330", "H 1.793 -0.939 0.254"], "intermediate 3": ["F -3.087 0.384 -2.435", "Si -1.606 0.375 -3.216", "F -1.986 -1.017 -3.971", "F -0.086 0.367 -3.914", "Si 1.303 0.375 2.102", "Si 2.019 -1.536 3.292", "F -1.977 1.764 -3.983", "O -2.024 0.424 0.571", "O 1.544 0.410 -1.166", "O -0.851 0.379 -1.692", "H -0.157 0.308 2.566", "H 1.756 1.430 3.099", "H 3.508 -1.697 3.240", "H 1.483 -2.796 2.682", "H 1.686 -1.657 4.750", "H -1.316 0.387 1.248", "H -1.373 0.383 -0.805", "H 1.953 1.246 -1.446", "H 1.555 0.432 -0.145", "H -2.570 -0.362 0.734", "H 0.226 0.402 -1.512"], "saddle 3": ["F 1.217 -3.288 2.478", "Si 0.882 -1.761 2.014", "F 0.856 -0.619 3.178", "F 2.509 -1.469 1.739", "Si -0.191 1.772 -1.963", "Si -0.896 2.576 0.145", "F -0.759 -2.040 2.228", "O 2.083 -0.369 -1.212", "O 0.585 -1.382 0.391", "O -1.750 -1.266 -0.728", "H -0.489 3.006 -2.797", "H -1.475 1.001 -2.287", "H -2.243 3.227 0.269", "H -0.918 1.478 1.164", "H 0.055 3.590 0.703", "H 2.255 -0.977 -1.952", "H 1.486 0.379 -1.594", "H -0.358 -1.359 0.012", "H 1.341 -0.940 -0.360", "H -2.465 -1.067 -0.102", "H -1.723 -0.493 -1.326"], "the products' complex": ["F -1.431 -1.593 3.341", "Si -1.208 -0.626 2.033", "F -2.390 -0.645 0.896", "F -2.017 0.621 2.838", "Si -0.293 2.572 -0.738", "Si -0.559 0.692 -2.115", "F -0.492 -1.978 1.236", "O 2.381 -0.405 0.450", "O 1.334 -2.726 -0.633", "O 0.137 0.303 1.875", "H -1.352 2.644 0.299", "H -0.396 3.792 -1.587", "H 0.494 0.695 -3.167", "H -1.885 0.748 -2.789", "H -0.465 -0.579 -1.363", "H 2.506 0.284 -0.220", "H 2.124 -1.212 -0.056", "H 0.991 -2.593 -1.530", "H 0.574 -2.531 -0.045", "H 0.904 -0.044 1.361", "H 1.041 2.581 -0.087"], "saddle 4": ["F -1.368 -0.922 1.931", "Si -1.799 0.546 1.280", "F -2.408 1.221 2.648", "F -3.204 -0.126 0.699", "Si -0.802 -0.385 -1.674", "Si 1.014 1.081 -2.011", "F -2.025 1.861 0.273", "O -0.128 1.017 1.442", "O 0.661 -2.520 0.438", "O 1.714 -0.556 1.688", "H -1.871 0.337 -2.474", "H -0.407 -1.407 -2.738", "H 1.323 1.610 -3.381", "H 0.904 2.313 -1.161", "H 2.296 0.444 -1.565", "H 0.887 0.185 1.577", "H 0.122 1.806 0.937", "H -0.009 -1.973 -0.053", "H 1.213 -2.923 -0.252", "H 1.395 -1.396 1.185", "H 2.491 -0.214 1.211"], "intermediate 4": ["F -1.795 -0.072 2.812", "Si -1.825 1.101 1.607", "F -2.263 2.230 2.706", "F -3.036 0.300 0.855", "Si -0.244 -0.847 -2.150", "Si 0.791 1.274 -2.278", "F -1.849 2.273 0.391", "O -0.208 0.780 1.301", "O 1.128 -2.739 0.129", "O 1.163 -1.215 2.060", "H -1.671 -0.357 -1.950", "H -0.319 -1.089 -3.652", "H 2.186 1.183 -2.818", "H 0.154 2.376 -3.070", "H 0.987 1.896 -0.923", "H 0.615 -0.386 1.779", "H 0.197 1.269 0.563", "H 0.705 -2.201 -0.636", "H 2.023 -2.960 -0.178", "H 1.190 -1.899 1.206", "H 2.071 -0.917 2.246"], "saddle 5": ["F 0.727 -2.679 0.986", "Si 1.229 -1.393 1.962", "F 1.033 -2.330 3.290", "F 1.734 -0.116 2.938", "Si -1.337 -0.199 -1.865", "Si 0.799 -0.960 -2.529", "F 2.704 -1.438 1.256", "O -1.248 2.750 -0.598", "O -0.229 2.146 1.514", "O -0.008 -0.425 1.388", "H -1.544 -1.208 -0.732", "H -2.172 -0.912 -2.914", "H 1.862 -0.518 -1.573", "H 1.026 -2.434 -2.691", "H 1.206 -0.373 -3.846", "H -1.353 1.845 -1.101", "H -0.138 1.132 1.509", "H -0.752 2.464 0.510", "H -0.804 2.376 2.264", "H -2.153 3.085 -0.467", "H -0.581 -0.812 0.699"]}, "run_times": ["search by a learned potential (OrbMol-v2) plus a model of solvation, 3 runs (10 to 21 atoms): 16 to 1,051 s each on 16 vCPUs (AMD EPYC, Intel Xeon).", "convergence of saddles, with the descents to their ends, by B3LYP-D4 in C-PCM water, in PySCF, 7 runs (21 atoms): 292 to 1,248 s each on 8 vCPUs (AMD EPYC, Intel Xeon).", "relaxation of the lowest candidates by B3LYP-D4 in C-PCM water, in PySCF, 8 runs (21 atoms): 37 to 933 s each on 8 vCPUs (AMD EPYC, Intel Xeon).", "vibrations by B3LYP-D4 in C-PCM water, in PySCF, 12 runs (21 atoms): 288 to 558 s each on 16 vCPUs (AMD EPYC).", "def2-TZVPD single points in PySCF, in four functionals in SMD water, and in ωB97M-V also in C-PCM and a vacuum, 18 runs (2 to 21 atoms): 11 to 672 s each on 4 vCPUs (AMD EPYC, Intel Xeon).", "relaxation of the lowest candidates by B3LYP-D4 in C-PCM water, in PySCF, 5 runs (2 to 11 atoms): 12 to 149 s each on 4 vCPUs (AMD EPYC, Intel Xeon).", "vibrations by B3LYP-D4 in C-PCM water, in PySCF, 5 runs (2 to 11 atoms): 7 to 250 s each on 4 vCPUs (AMD EPYC, Intel Xeon).", "search by a learned potential (OrbMol-v2) plus a model of solvation, 3 runs (2 to 8 atoms): 11 to 22 s each on 4 vCPUs (AMD EPYC, Intel Xeon).", "ωB97M-V/def2-QZVPPD single point in SMD water, in PySCF, 12 runs (21 atoms): 209 to 351 s each on 8 vCPUs (AMD EPYC, Intel Xeon).", "ωB97M-V/def2-QZVPPD single point in SMD water, in PySCF, 2 runs (10 to 11 atoms): 50 to 62 s each on 4 vCPUs (AMD EPYC)."]}